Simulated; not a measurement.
{"formula": "Sc5Zr3", "space_group": "Cmmm", "property": "relaxed structure and formation energy", "method": {"name": "r²SCAN", "program": "dft", "known_error": "On alloys and other crystals with few anions or none in our tests, it missed measured formation enthalpies by 0.05 eV per atom and volumes by 1.5% on average. Its competing phases and elements may have used any of our builds. Put on one zero, their energies agreed within 0.13 meV per atom in nine of ten, but about one magnetic run in fifty ended in another state."}, "notes": ["A learned potential took the relaxation's first steps, and DFT finished it. No distortion of lower symmetry was looked for, except any that an order of spins or orbitals brings, so the crystal may be unstable against one.", "The hull is built from a list of measured and predicted phases of these elements, in the same method. Most of those were relaxed by a learned potential and then loosely by DFT, which in a few left the potential's cell as it was.", "In our tests the cohesive energies of 22 transition metals missed by 0.4 eV per atom on average, and a compound carries its elements' errors in proportion.", "The states at the Fermi level are averaged over about 0.1 eV.", "A label such as Sc1 counts that element's sites, in the structure's order.", "The formation energy is relative to hcp Sc (ferromagnetic in r²SCAN, unlike the real metal; the moments lower that metal by about 40 meV per Sc atom) and ω-Zr (lower in r²SCAN than its usual form)."], "values": {"formation_energy_eV_per_atom": 0.066, "energy_above_hull_meV_per_atom": 74, "cohesive_energy_eV_per_atom": 4.59, "band_gap_eV": 0.0, "states_at_fermi_level_per_eV_per_atom": 1.3, "unenhanced_sommerfeld_coefficient_mJ_per_K2_per_mol_of_atoms": 3.06, "density_g_per_cm3": 4.32, "volume_Å3_per_atom": 23.98, "magnetic_order": "none", "dimensions_of_bonding": 3, "is_polar": false, "nearest_neighbours_Å": {"Sc–Zr": 3.16, "Zr–Zr": 3.16, "Sc–Sc": 3.23}, "neighbours": {"Sc1": "8 Sc (4 at 3.24 and 4 at 3.26 Å) and 4 Zr at 3.29 Å [cuboctahedron]", "Sc2": "6 Sc (4 at 3.23 and 2 at 3.24 Å) and 6 Zr at 3.24 Å [cuboctahedron]", "Sc3": "6 Zr (2 at 3.16, 2 at 3.22 and 2 at 3.33 Å) and 6 Sc (4 at 3.23 and 2 at 3.26 Å) [cuboctahedron]", "Zr1": "4 Zr at 3.16 Å and 8 Sc (4 at 3.22 and 4 at 3.24 Å) [cuboctahedron]", "Zr2": "10 Sc at 3.16 to 3.33 Å and 2 Zr at 3.16 Å [cuboctahedron]"}, "lowest_mixture_of_other_formulas": [{"formula": "Sc", "share_of_atoms": 0.578}, {"formula": "ScZr8", "space_group": "P6/mmm", "share_of_atoms": 0.422, "formation_energy_eV_per_atom": -0.02, "structure_is_by_analogy": true}], "energy_above_that_mixture_meV_per_atom": 74}, "structure": {"cell": {"a": 9.143, "b": 9.206, "c": 4.558}, "sites": [["Sc", "2a", 0, 0, 0], ["Sc", "4e", 0.25, 0.25, 0], ["Sc", "4j", 0, 0.2533, 0.5], ["Zr", "2b", 0.5, 0, 0], ["Zr", "4h", 0.2602, 0, 0.5]], "relaxed_in": "r²SCAN", "before_relaxation": {"source": "a calculated one from the Alexandria database", "space_group": "Cmmm", "cell": {"a": 9.104, "b": 9.142, "c": 4.535}, "sites": [["Sc", "2a", 0, 0, 0], ["Sc", "4e", 0.25, 0.25, 0], ["Sc", "4j", 0, 0.2524, 0.5], ["Zr", "2b", 0.5, 0, 0], ["Zr", "4h", 0.2583, 0, 0.5]]}}, "notes_on_the_results": {"notes": ["Another structure of this formula, one from Alexandria in space group Pmm2, lies 57 meV per atom below the crystal. That structure has a formation energy of 0.009 eV per atom and 24.2 Å³ per atom, and is listed with 8 atoms in its primitive cell. On its own mesh of k-points, that structure's gap is zero in r²SCAN.", "No lower state came from starting with parallel or opposed spins."]}, "run_times": {"relaxation_and_ground_state": ["The learned potential PET-MAD, first guess at the structure, which DFT may not use (8 atoms): 8 s on 4 vCPUs (Intel Xeon).", "r²SCAN single point, 17 runs (8 atoms): from 7 s (200 k-points, light settings) to 57 s (160 k-points, spin-polarised, light settings) on 4 vCPUs (Intel Xeon), summing to 6.8 min.", "r²SCAN single point, 4 runs (16 atoms, spin-polarised, light settings): from 11 s to 29 s (both of those: 80 k-points) on 16 vCPUs, summing to 80 s.", "r²SCAN relaxation (8 atoms, 200 k-points, 5 steps): 15 s on 16 vCPUs (Intel Xeon).", "r²SCAN single point with band energies (8 atoms, 216 k-points, bands at 185 k-points): 13 s on 16 vCPUs (Intel Xeon).", "Together these used 56 vCPU-minutes."]}}